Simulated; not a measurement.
{"step": "Al(hfac)(CH3)* → Al(CH3)* + hfac*", "abbreviations": {"hfac": "hexafluoroacetylacetonate, C5HO2F6"}, "face": "θ-CuAl₂(001)", "about": "Part of a network of reactions for the thermal atomic layer deposition of CuAl2 on itself. The slab was cut from the crystal at rev-vdW-DF2's lattice (a = 6.044, c = 4.870 Å), and is 7.1 Å thick, with its lowest 55% of atoms held and Al outermost. In rev-vdW-DF2 it had the lowest surface energy of 29 endings of 9 low-index faces that aren't polar, each in its smallest cell, at chemical potentials midway between those of the film's equilibria with its two neighbouring solids. In rev-vdW-DF2's tests of this slab with Cl, CO and an adatom, a finer k-mesh than the energies' moved an energy of adsorption by up to 0.07 eV (5.8%), a wider cell (where the site was the same) by 0.02 eV (1.8%), and more held layers by 0.10 eV (8.0%), where the percentages are of those energies' mean size. The film is taken to be this form of the crystal, though it may grow in another, or be amorphous.", "method": "Plane-wave PAW DFT in our DFT code. rev-vdW-DF2 made the structures and vibrations, from starts that learned potentials proposed, and r²SCAN+rVV10, optB88-vdW and RPBE are single points on those structures. optB88-vdW is close kin to rev-vdW-DF2, so their agreement shows little, and RPBE has no dispersion, so it binds large fragments too weakly. A star marks what is adsorbed. Each fragment is alone in its cell on a clean face, where a film that grows is crowded and rough. Energies are electronic, with no zero-point energy unless they say so. The slab is Al80Cu30, with its lowest 60 atoms held, in a cell of 1.83 nm² by 25 Å, with a dipole correction. Its k-mesh is 2×2 shifted for structures and 3×3 for energies, which are extrapolated from a Gaussian smearing of 0.2 eV. Each energy had a search for lower electronic states. rev-vdW-DF2's also tested for a magnet, and the other methods have spin only where it found one. Wavenumbers are with the slab held still, so by the reduced mass the stretch of a bond to one of its atoms is too low, by up to about half where that atom is much the lighter. Reactants and products are each at their lowest found, and apart, from runs that aren't among those timed here. Atoms count as bonded within 1.22 times the sum of their covalent radii plus 0.1 Å, and hollows of different stacking aren't told apart.", "search": "The learned potential PET-MAD began 32 scans, and refined the lowest, which it also tried at 24 other places. Another learned potential climbed from 32 copies of the lowest tops. DFT tried 3 of the lowest paths, and a lower one may exist. Moves between sites and conformers are taken to be faster than the step. One calculator jumped between all these structures, which is the likely cause of any warning on its trajectory's energy.", "known_errors": ["Against 15 barriers of small molecules on Ru, Rh, Ir and NiAl, derived from measurements (three are those of functionals that match molecular beams, one of them RPBE), the mean absolute error was 0.41 eV (46% of the mean size) in rev-vdW-DF2, 0.50 (55%) in r²SCAN+rVV10, 0.35 (39%) in optB88-vdW and 0.16 (18%) in RPBE. On average rev-vdW-DF2 put the 7 from the gas 0.56 eV (77%) too low, the 5 splittings on the surface 0.29 eV (31%) too low and the 3 recombinations 0.28 eV (22%) too high. In rev-vdW-DF2, 29 differences between them of over 0.2 eV (0.87 on average) were 58% off, and 86% had the right sign. So rev-vdW-DF2 missed our pass mark (0.2 eV and 25%, with differences under 50% off and 85% right in sign). RPBE met it. Trends between faces are barely tested. No measured case had a halogen, a precursor or a large ligand, or was on Mo or a silicide.", "In all 26 whole reactions that were checked against tabulated enthalpies (of metal halides, carbonyls and RuO₄), all four methods put the way from the gaseous precursor to the film too far uphill, by a mean 1.6 to 1.9 eV a molecule (47% to 57% of the mean size). Their spread doesn't show this error, and how it's shared among the steps is unknown.", "A random 162 steps were searched again on PET-MAD alone, about three times as hard and from another seed. In rev-vdW-DF2 its top was over 0.1 eV lower (about 14% of a typical barrier) in 24, and that much higher in 11. Only 10 of the lower ones were converged saddles that lead to the products, and those were at most 0.5 eV lower.", "As a test of the program alone, VASP made r²SCAN+rVV10 single points on the same structures for 1099 steps of smaller fragments without spin. Its barriers differed from our DFT code's by a mean 0.004 eV (0.6% of their mean size), and by at most 0.03."], "outcome": "The top is a saddle that was converged on DFT's forces, with a negative curvature along its mode. DFT relaxations from its two sides gave the structures before and after it. Those could stop at 0.05 eV/Å, so either may be a shelf and no true minimum.", "top_above_the_reactants_eV": {"rev-vdW-DF2": 1.5, "r²SCAN+rVV10": 1.52, "optB88-vdW": 1.62, "RPBE": 1.35, "range": "0.27 eV, 18% of their mean size (0.12 eV without RPBE)"}, "reaction_energy_eV": {"rev-vdW-DF2": 0.45, "r²SCAN+rVV10": 0.51, "optB88-vdW": 0.5, "RPBE": 0.34, "range": "0.17 eV, 38% of their mean size (0.06 eV without RPBE)", "signs": "agree"}, "rates": {"about": "By transition-state theory, at kT/h over the highest in free energy of the top and the two sides, with no tunnelling, diffusion or count of equivalent paths. Where two fragments meet, a constant is per site, and is to be multiplied by both coverages. The adsorbate's atoms vibrate harmonically on a rigid slab, with imaginary modes and those under 50 cm⁻¹ raised to that, which understates the entropy of what is loosely bound.", "°C": [200, 300, 400], "forward": {"rev-vdW-DF2_zero_point_change_to_the_top_eV": 0.0, "rev-vdW-DF2_prefactor_over_the_top_at_300_°C_per_s": "2.0e+13", "log10_rate_constant_per_s": {"rev-vdW-DF2": [-2.8, 0.1, 2.1], "r²SCAN+rVV10": [-3.0, -0.1, 1.9], "optB88-vdW": [-4.0, -1.0, 1.2], "RPBE": [-1.2, 1.4, 3.2], "range": [2.8, 2.4, 2.0], "range_without_RPBE": [1.2, 1.1, 0.9]}}, "backward": {"rev-vdW-DF2_zero_point_change_to_the_top_eV": 0.03, "rev-vdW-DF2_prefactor_over_the_top_at_300_°C_per_s": "6.0e+12", "log10_rate_constant_per_s": {"rev-vdW-DF2": [1.2, 3.3, 4.7], "r²SCAN+rVV10": [1.6, 3.6, 5.0], "optB88-vdW": [0.5, 2.7, 4.2], "RPBE": [1.7, 3.6, 5.0], "range": [1.2, 0.9, 0.8], "range_without_RPBE": [1.1, 0.9, 0.8]}}}, "in_rev-vdW-DF2": {"apart": {"Al(hfac)(CH3)*": "O to 1 Al (×2); C to 1 Al (×2)", "Al(CH3)*": "Al to 4 Al and 1 Cu", "hfac*": "O to 2 Al (×2); C to 1 Al (×2); C to 2 Al"}, "along_the_path": {"before": {"eV_against_the_top_on_the_structures_mesh": -0.91, "parting_Al1–O6_Å": 1.87, "bonded": "Al to 3 Al and 1 Cu; O to 1 Al (×2); C to 1 Al"}, "top": {"eV_against_the_top_on_the_structures_mesh": 0.0, "parting_Al1–O6_Å": 2.8, "bonded": "Al to 4 Al and 1 Cu; O to 1 Al (×2); C to 1 Al (×2)"}, "after": {"eV_against_the_top_on_the_structures_mesh": 0.0, "parting_Al1–O6_Å": 3.15, "bonded": "Al to 3 Al and 1 Cu; O to 1 Al (×2); C to 1 Al (×2)"}}, "at_the_top": {"bonds_to_the_slab_Å": {"Al1–Cu(s)": [2.5], "Al1–Al(s)": [2.6, 2.71, 3.06, 3.1], "O6–Al(s)": [1.76], "C7–Al(s)": [2.18], "C8–Al(s)": [2.3], "O11–Al(s)": [1.85]}, "own_bonds_Å": {"Al1–C2": 1.96, "O6–C7": 1.42, "C7–C8": 1.51, "C8–C10": 1.4, "C10–O11": 1.3, "C10–C12": 1.54, "C12–F13": 1.35, "C12–F14": 1.36, "C12–F15": 1.35, "C7–C16": 1.52, "C16–F17": 1.36, "C16–F18": 1.36, "C16–F19": 1.36}, "bader_charge_e": "not given, as its basins were doubtful", "work_function_eV": {"clean": 4.06, "with_it": 4.54}, "d_band_centre_of_the_bonded_atoms_when_clean_eV": -3.83, "largest_move_of_a_slab_atom_Å": 0.57, "wavenumbers_cm-1": "32 39 44 51 59 64 72 75 90 106 114 144 157 159 195 198 235 255 297 300 320 333 377 452 484 494 517 548 604 616 623 641 659 663 682 737 802 858 893 936 1013 1051 1060 1076 1110 1113 1150 1160 1204 1363 1390 1397 1475 2944 3030 3037 3060", "structure_Å": "Al1 0.00 0.00 1.54; C2 -0.08 0.29 3.48; H3 -0.76 -0.45 3.94; H4 0.93 0.16 3.90; H5 -0.43 1.30 3.71; O6 2.73 0.59 1.60; C7 3.90 1.30 1.98; C8 3.56 2.75 2.28; H9 4.37 3.30 2.77; C10 2.29 3.28 2.51; O11 1.14 2.89 2.04; C12 2.17 4.52 3.41; F13 1.57 4.16 4.57; F14 1.39 5.49 2.85; F15 3.36 5.09 3.71; C16 4.44 0.66 3.26; F17 5.57 1.29 3.68; F18 3.56 0.69 4.29; F19 4.76 -0.65 3.06; Cu(s) 0.22 0.55 -0.88; Al(s) 2.52 0.45 -0.14; Al(s) 0.48 -2.05 0.02; Al(s) 0.36 2.85 0.36; Al(s) -2.21 0.39 0.03; Al(s) 5.39 1.06 0.40; Al(s) 3.53 3.52 0.11"}}, "notes": ["Whatever has over nine atoms other than H is in a wider cell than the rest. Each energy is taken against its own cell's clean slab."], "doubts": ["Some of these results are doubtful; see the notes after them."], "notes_on_the_results": {"doubts": ["hfac* moves an atom of the slab by 0.89 Å, so it doesn't simply lie on the face as that was cut.", "On a rigid slab the saddle has no imaginary mode, so its lowest one is left out of the rates."]}, "run_times": ["a search for a fragment's poses with the learned potential PET-MAD (129 atoms): 1,142 s on 16 vCPUs (AMD EPYC).", "a search for a step's saddles with the learned potential PET-MAD (129 atoms): 3,209 s on 16 vCPUs (AMD EPYC).", "rev-vdW-DF2 search for a saddle and its ends in our DFT code, with the learned potential PET-MAD choosing the steps, 2 runs (129 atoms): 594 to 5,076 s each on 16 vCPUs (AMD EPYC).", "rev-vdW-DF2 relaxation of a slab in our DFT code (110 atoms): 31 s on 16 vCPUs (AMD EPYC).", "rev-vdW-DF2 single point on a slab in our DFT code, with a search for lower electronic states, 3 runs (110 to 129 atoms): 31 to 316 s each on 16 vCPUs (AMD EPYC).", "r²SCAN+rVV10 single point on a slab in our DFT code, with a search for lower electronic states, 2 runs (110 to 129 atoms): 165 to 311 s each on 16 vCPUs (AMD EPYC).", "optB88-vdW single point on a slab in our DFT code, with a search for lower electronic states, 2 runs (110 to 129 atoms): 66 to 99 s each on 16 vCPUs (AMD EPYC).", "RPBE single point on a slab in our DFT code, with a search for lower electronic states, 2 runs (110 to 129 atoms): 41 to 83 s each on 16 vCPUs (AMD EPYC).", "searches for saddles and their ends with a learned potential, and not DFT (129 atoms): 62 s on one shared H100.", "rev-vdW-DF2 force constants of an adsorbate by finite differences in our DFT code, 4 runs (129 atoms): 579 to 979 s each on 16 vCPUs (AMD EPYC)."]}